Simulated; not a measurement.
{"material": "GaN with Ca on 4.17% of the cation sites and Nb on 2.08% of the cation sites, stress-free", "series": ["GaN with 2 X on cation sites and 1 Nb on cation sites, in a cell of 48 formula units, stress-free: the element X changes", "GaN with 2 Ca on cation sites and 1 X on cation sites, in a cell of 48 formula units, stress-free: the element X changes", "GaN with 2n Ca on cation sites and n Nb on cation sites, in a cell of 48 formula units, stress-free: the number n changes"], "method": "Plane-wave PAW DFT in our DFT code, with static nuclei, in a neutral periodic cell of 48 formula units, Ga45Ca2NbN48. Structures were searched with the learned potential PET-MAD, which also proposed the steps, and relaxed on r²SCAN+rVV10's forces at the k-point (¼, ¼, ¼). Values in r²SCAN, PBEsol and LDA are each relaxed again in that functional, on its own lattice, and HSE06's are single points on the r²SCAN+rVV10 structures. Energies, gaps and charges are taken on four k-points that include Γ, after a search for lower electronic states, which also tries spin in the main method, and in the others if the gap is narrow. A gap is between the last filled and the first empty level there, a defect's included. The smooth cutoff is centred at 570 eV, or 510 eV in HSE06. The cell's size and c/a are free, and it keeps its hexagonal shape. The cations are in one fixed quasi-random arrangement. Coordinations are Hoppe's effective ones, with their weighted bond lengths. The dopants' and vacancies' sites aren't searched again in the reversed state, so it can differ in energy. Uniform reversal is a climbing elastic band on which the columns of atoms along c are held in step. The atoms are otherwise free. A barrier is its top over the starting state. That top wasn't tested for a second unstable direction, so a lower way may lie beside it. The polarisation is half the charge that a reversal moves along c, by Berry phases. Those phases, and the images' and the reversed state's energies, are at (¼, ¼, ¼). The steepest slope is the field along c at which the band's own path would run downhill throughout. Nothing is relaxed in a field, so it only estimates the intrinsic coercive field. Real films switch by nuclei and moving walls, at lower fields. The free path holds no atoms, and its barrier depends on the cell's size. It was searched with PET-MAD, on which its way between the saddles rests. The other methods have only the saddle that is highest in the main one.", "known_errors": ["The checks against measurements give mean differences, for r²SCAN+rVV10 unless another method is named. Our marks were set beforehand. A value's is in brackets, and changes between compositions or stresses have to be within 50% of their size, with 80% going the right way.", "The polarisation, against the remanent one of AlScN, AlBN, AlYN, AlGdN, GaScN and ZnMgO films: 7% off on 15 values (mark 10%); the changes are 37% off; 6 of 6 go the right way. This met our marks.", "The steepest slope of a uniform reversal's energy against its polarisation, in stress-free cells, against alloy films' coercive fields: 4.0 times as large on 9 values (mark 50%). This missed our marks. In clamped AlScN it's 6 times. Films switch by nuclei and moving walls.", "That slope's relative changes, against those of coercive fields: the changes are 39% off; 12 of 14 go the right way. This met our marks.", "Barriers have no measured values. Other dopants weren't checked, nor the effects of vacancies.", "VASP's r²SCAN+rVV10 differs by 1% on 6 barriers (of 228 meV per formula unit on average).", "In undoped crystals, on 24 barriers (of 409 meV per formula unit on average), the differences from the RPA are 3% for r²SCAN+rVV10, 4% for r²SCAN, 8% for PBEsol, 4% for LDA and 2% for HSE06.", "The free path is searched twice, the second time harder, and the lower sound one is kept. ", "Our DFT code warns that the Berry phases' mesh is coarse, but 2×2×4 k-points changed 7 polarisations by 0.2% at most.", "Another quasi-random arrangement of the dopants changed 12 uniform barriers by 4% on average, and 19 meV per formula unit at most."], "starting_state": {"r²SCAN+rVV10": {"a_A": 3.208, "c_A": 5.202, "c_over_a": 1.622, "mean_u": 0.3777, "least_and_most_buckling_of_a_column_A": [0.48, 0.69], "volume_per_cation_site_A3": 23.18, "by_element": {"Ga": {"coordination": 4.0, "bond_A": 1.947, "bader_charge_e": 1.66}, "Ca": {"coordination": 4.0, "bond_A": 2.236, "bader_charge_e": 1.44}, "Nb": {"coordination": 4.0, "bond_A": 1.952, "bader_charge_e": 2.38}, "N": {"coordination": 3.9, "bond_A": 1.951, "bader_charge_e": -1.67}}}, "gap_eV": {"r²SCAN+rVV10": 2.18, "HSE06": 3.11}}, "uniform_reversal": {"by the layered hexagonal structure": {"motion": "Each buckled layer flattens, and buckles the other way.", "barrier_meV_per_formula_unit": {"r²SCAN+rVV10": 424.0, "r²SCAN": 431.2, "PBEsol": 401.1, "LDA": 415.2, "HSE06": 427.4}, "polarisation_uC_per_cm2": {"r²SCAN+rVV10": 130.9, "r²SCAN": 130.3, "PBEsol": 130.6, "LDA": 133.2}, "steepest_slope_as_a_field_there_and_back_MV_per_cm": {"r²SCAN+rVV10": [37.1, 37.3], "r²SCAN": [36.4, 36.5], "PBEsol": [35.3, 35.5], "LDA": [36.8, 36.6]}, "reversed_state's_energy_meV_per_formula_unit": {"r²SCAN+rVV10": 0.8, "r²SCAN": 0.7, "PBEsol": 0.7, "LDA": 0.8}, "r²SCAN+rVV10": {"anions'_mean_travel_against_the_cations_A": 1.271, "effective_charge_of_an_anion_over_that_travel_e": -2.98, "images": {"charge_switched_uC_per_cm2": [0.0, 6.3, 17.3, 35.4, 61.9, 94.6, 131.1, 167.6, 200.4, 226.7, 244.7, 255.5, 261.9], "energy_meV_per_formula_unit": [0.0, 20.9, 79.7, 169.4, 281.9, 382.9, 424.4, 382.8, 281.2, 169.1, 80.2, 21.7, 0.8], "largest_force_left_eV_per_A": 0.07}}, "top": {"r²SCAN+rVV10": {"a_A": 3.338, "c_A": 4.686, "c_over_a": 1.404, "mean_u": 0.5, "least_and_most_buckling_of_a_column_A": [0.0, 0.0], "volume_per_cation_site_A3": 22.61, "by_element": {"Ga": {"coordination": 3.6, "bond_A": 1.95, "bader_charge_e": 1.7}, "Ca": {"coordination": 4.6, "bond_A": 2.242, "bader_charge_e": 1.42}, "Nb": {"coordination": 4.0, "bond_A": 1.978, "bader_charge_e": 2.4}, "N": {"coordination": 3.6, "bond_A": 1.955, "bader_charge_e": -1.7}}}, "gap_eV": {"r²SCAN+rVV10": 1.81, "HSE06": 2.62}}}}, "lowest_free_path_found": {"search": "PET-MAD relaxed 10 paths, towards 1 reversed state. The one that was kept, by its r²SCAN+rVV10 top, began as the route by the layered hexagonal structure, taken by single columns. It has 20 high summits in PET-MAD, of which r²SCAN+rVV10 refined 1.", "barrier_meV_per_formula_unit": {"r²SCAN+rVV10": 110.0, "r²SCAN": 103.9, "PBEsol": 102.5, "LDA": 110.0, "HSE06": 100.1}, "r²SCAN+rVV10": {"barrier_eV_per_cell": 5.28, "barrier_over_the_lowest_uniform_one": 0.26, "columns_at_the_top": {"under a fifth of the way": 14, "on their way": 1, "over four fifths of the way": 9}}, "top": {"r²SCAN+rVV10": {"a_A": 3.221, "c_A": 5.285, "c_over_a": 1.641, "mean_u": 0.474, "least_and_most_buckling_of_a_column_A": [-0.72, 0.73], "volume_per_cation_site_A3": 23.75, "by_element": {"Ga": {"coordination": 3.9, "bond_A": 1.943, "bader_charge_e": 1.66}, "Ca": {"coordination": 3.9, "bond_A": 2.233, "bader_charge_e": 1.45}, "Nb": {"coordination": 4.0, "bond_A": 1.953, "bader_charge_e": 2.38}, "N": {"coordination": 3.8, "bond_A": 1.947, "bader_charge_e": -1.67}}}, "gap_eV": {"r²SCAN+rVV10": 1.99, "HSE06": 2.92}}}, "changes": {"from": "GaN, stress-free", "the barrier to uniform reversal by the layered hexagonal structure, in meV per formula unit": {"r²SCAN+rVV10": -66.2, "r²SCAN": -64.2, "PBEsol": -67.0, "LDA": -71.8, "HSE06": -62.3, "methods_agree_on_the_sign": "yes"}, "the barrier on the lowest free path found, in meV per formula unit": {"r²SCAN+rVV10": -16.2, "r²SCAN": -16.1, "PBEsol": -16.0, "LDA": -16.6, "HSE06": -16.3, "methods_agree_on_the_sign": "yes"}, "the polarisation that reverses by the layered hexagonal structure, in μC/cm²": {"r²SCAN+rVV10": -3.3, "r²SCAN": -3.2, "PBEsol": -3.1, "LDA": -3.4, "methods_agree_on_the_sign": "yes"}}, "r²SCAN+rVV10_structure_at_the_top_by_the_layered_hexagonal_structure": {"cell_A": [[10.014, 0.0, 0.0], [0.0, 11.563, 0.0], [0.0, 0.0, 9.371]], "fractional_positions": {"Ga": "0.0026 0.0012 0.9725; 0.1684 0.2502 0.9718; 0.0011 0.1682 0.2170; 0.1674 0.4176 0.2174; 0.9962 0.0016 0.4662; 0.1639 0.2573 0.4672; 0.0007 0.1688 0.7220; 0.1613 0.4173 0.7213; 0.9995 0.4989 0.9738; 0.1660 0.7526 0.9721; 0.0021 0.6651 0.2167; 0.1654 0.9164 0.2261; 0.9963 0.4988 0.4651; 0.1609 0.7456 0.4668; 0.0021 0.6634 0.7221; 0.1624 0.9167 0.7127; 0.3321 0.9996 0.9711; 0.4991 0.2466 0.9637; 0.3338 0.1691 0.2248; 0.4977 0.4145 0.2183; 0.5033 0.2536 0.4749; 0.3300 0.1623 0.7142; 0.3323 0.5015 0.9644; 0.4979 0.7517 0.9563; 0.3302 0.6649 0.2190; 0.4995 0.9176 0.2258; 0.3316 0.5012 0.4739; 0.5028 0.7449 0.4834; 0.3250 0.6709 0.7197; 0.5012 0.9185 0.7133; 0.6658 0.9978 0.9730; 0.8326 0.2481 0.9722; 0.6650 0.1661 0.2164; 0.8337 0.4134 0.2170; 0.6718 0.9984 0.4661; 0.8326 0.2475 0.4665; 0.6693 0.1595 0.7223; 0.8398 0.4140 0.7219; 0.6679 0.4992 0.9500; 0.8368 0.7522 0.9585; 0.8354 0.9201 0.2164; 0.6711 0.4988 0.4892; 0.8369 0.7529 0.4804; 0.6727 0.6725 0.7204; 0.8373 0.9207 0.7222", "Ca": "0.3330 0.0008 0.4684; 0.4968 0.4145 0.7199", "Nb": "0.6675 0.6656 0.2182", "N": "0.0003 0.0029 0.2159; 0.1653 0.2513 0.2160; 0.0009 0.1676 0.4713; 0.1622 0.4218 0.4641; 0.9999 0.0030 0.7229; 0.1665 0.2518 0.7230; 0.9998 0.1680 0.9676; 0.1668 0.4176 0.9746; 0.9982 0.5000 0.2148; 0.1655 0.7486 0.2166; 0.9954 0.6627 0.4692; 0.1451 0.9056 0.4651; 0.9985 0.4991 0.7242; 0.1617 0.7526 0.7224; 0.9991 0.6665 0.9697; 0.1652 0.9165 0.9739; 0.3334 0.9997 0.2114; 0.5013 0.2495 0.2154; 0.3322 0.1895 0.4667; 0.5047 0.4216 0.4600; 0.3302 0.9952 0.7284; 0.5012 0.2271 0.7230; 0.3320 0.1662 0.9729; 0.5012 0.4180 0.9781; 0.3333 0.5005 0.2216; 0.4996 0.7481 0.2185; 0.3332 0.6693 0.4659; 0.5209 0.9041 0.4696; 0.3118 0.5113 0.7170; 0.5012 0.7473 0.7203; 0.3337 0.6687 0.9729; 0.5001 0.9148 0.9696; 0.6667 0.9987 0.2151; 0.8333 0.2481 0.2203; 0.6668 0.1642 0.4659; 0.8324 0.4142 0.4630; 0.6707 0.9950 0.7241; 0.8318 0.2496 0.7186; 0.6681 0.1645 0.9729; 0.8317 0.4153 0.9760; 0.6676 0.5006 0.2174; 0.8355 0.7505 0.2191; 0.6718 0.6644 0.4599; 0.8347 0.9164 0.4635; 0.6883 0.5119 0.7216; 0.8373 0.7542 0.7195; 0.6680 0.6683 0.9784; 0.8351 0.9160 0.9752"}}, "run_times": ["one route's r²SCAN+rVV10 relaxations and elastic bands in our DFT code, with starts and steps from PET-MAD (96 atoms): 992 s on 8 vCPUs (Intel Xeon).", "a search for paths with PET-MAD, and its r²SCAN+rVV10 saddles in our DFT code, 2 runs (96 atoms): 2,282 to 7,962 s each on 16 vCPUs (Intel Xeon).", "r²SCAN+rVV10 single points in our DFT code, with a search for lower electronic states and Bader charges (96 atoms): 785 s on 8 vCPUs (AMD EPYC 9755).", "the phases, bands and saddle relaxed again in r²SCAN, in our DFT code, with steps from PET-MAD (96 atoms): 540 s on 8 vCPUs (Intel Xeon).", "r²SCAN single points in our DFT code, with a search for lower electronic states (96 atoms): 360 s on 8 vCPUs (AMD EPYC 9755).", "the phases, bands and saddle relaxed again in PBEsol, in our DFT code, with steps from PET-MAD (96 atoms): 382 s on 8 vCPUs (AMD EPYC).", "PBEsol single points in our DFT code, with a search for lower electronic states (96 atoms): 359 s on 8 vCPUs (Intel Xeon).", "the phases, bands and saddle relaxed again in LDA, in our DFT code, with steps from PET-MAD (96 atoms): 400 s on 8 vCPUs (Intel Xeon).", "LDA single points in our DFT code, with a search for lower electronic states (96 atoms): 188 s on 8 vCPUs (Intel Xeon).", "HSE06 single points in our DFT code, with a search for lower electronic states (96 atoms): 61 s on one H100.", "r²SCAN+rVV10 single points in our DFT code, with a search for lower electronic states and Berry phases (96 atoms): 542 s on 8 vCPUs (Intel Xeon).", "r²SCAN single points in our DFT code, with a search for lower electronic states and Berry phases (96 atoms): 516 s on 8 vCPUs (Intel Xeon).", "PBEsol single points in our DFT code, with a search for lower electronic states and Berry phases (96 atoms): 170 s on 8 vCPUs (AMD EPYC 9755).", "LDA single points in our DFT code, with a search for lower electronic states and Berry phases (96 atoms): 186 s on 8 vCPUs (Intel Xeon)."]}